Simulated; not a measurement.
{"formula": "V2Co3Ga3", "space_group": "Immm", "property": "magnetic ground state among collinear orders", "method": {"name": "r²SCAN", "program": "dft", "known_error": "On metals of V to Ni other than oxides and halides in our tests, it told rightly whether a magnet has a net moment or is an antiferromagnet in 82 of 96, made strong magnets' net moments 14% too large on average, and gave moments to 13 of 22 that have no magnetic order. Its competing phases and elements may have used any of our builds. Put on one zero, their energies agreed within 0.13 meV per atom in nine of ten, but about one magnetic run in fifty ended in another state."}, "notes": ["The moments are spins alone, and a site's is that within a sphere whose radius is about 0.4 of its atom's shortest bond.", "A label such as Co1 counts that element's sites, in the structure's order.", "r²SCAN puts the magnetic metals Cr, Fe and Co too low in energy beside many of their compounds, so one that has been made can seem unstable, most of all where that element is among its competing phases.", "Plain r²SCAN's moments in the antiferromagnetic metals that we tested were about right where the measured ones are large, but 1 to 2 μB too high where those are about 2 μB or less. Plain r²SCAN also gives moments, small or large, to many metals that have no magnetic order."], "caution": "Some of these results are doubtful; see the notes after them.", "structure": {"cell": {"a": 2.974, "b": 3.976, "c": 16.39}, "sites": [["V", "4i", 0, 0, 0.2556], ["Co", "2a", 0, 0, 0], ["Co", "4j", 0.5, 0, 0.3782], ["Ga", "2c", 0.5, 0.5, 0], ["Ga", "4j", 0.5, 0, 0.1241]], "relaxed_in": "r²SCAN", "starting_structure": "a calculated one from the Alexandria database"}, "values": {"magnetic_order": "antiferromagnetic", "kind_of_order_is_decided_in_this_method": true, "net_moment_μB_per_formula_unit": 0.0, "site_moments_μB": {"V": [0.43, -0.43], "Co1": [0.83, -0.83], "Co2": [0.89, -0.89]}, "list_of_orders": [{"order": "the ground state's order (spins opposed in all of the V–V pairs at 2.48 Å, all of the Co1–Co2 pairs at 2.83 Å and none at 6.35 Å)", "energy_meV_per_magnetic_atom": -32}, {"order": "spins opposed in all of the V–V pairs at 2.48 Å, half of the Co1–Co2 pairs at 2.83 Å and half at 6.35 Å", "energy_meV_per_magnetic_atom": -29}, {"order": "spins opposed in half of the Co1–Co2 pairs at 2.83 Å and none at 6.35 Å (0.1 μB on V)", "energy_meV_per_magnetic_atom": -25}, {"order": "parallel spins (0.1 μB on V and 0.4 μB on Co)", "energy_meV_per_magnetic_atom": 0}]}, "ground_state": {"method": "r²SCAN", "program": "dft", "energy_above_hull_meV_per_atom": 103}, "notes_on_the_results": {"notes": ["By their coarse meshes of k-points, the list's energies can be several meV off.", "Spins are opposed in all of the Co1–Co2 pairs at 2.82 Å and in none of the Co1–Co1 pairs at 2.97 Å. The spins form alternating (001) layers, 2.0 to 4.2 Å apart.", "This is the lowest state found from 12 collinear starts. The list's distances and energies, per Co, are from rougher runs with fewer k-points, on the structure relaxed from parallel spins. With the two compared states relaxed and with the full k-points, this state lies 36 meV per Co below parallel spins. The list leaves out further states, from −22 up."]}}